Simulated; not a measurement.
{"formula": "Hf2Zn2Ga", "space_group": "Cmmm", "property": "plasma frequency and Fermi velocity", "method": {"name": "r²SCAN", "program": "The DFT code and BoltzTraP2 26.3.1", "known_error": "In our tests on 28 metals, its plasma frequencies missed the measured ones by 13% in the median and were mostly too high, most of all in the magnets Fe and FeSn, at 1.7 and 2.6 times the measured."}, "notes": ["BoltzTraP2 interpolated the bands from 946 irreducible k-points. The sums over the Fermi surface are at 300 K, without spin–orbit coupling. The plasma frequency is Drude's, unscreened. All electrons are taken to have one mean free path λ, which isn't calculated. Correlations that make electrons heavier are left out."], "structure": {"cell": {"a": 4.191, "b": 13.109, "c": 3.099}, "sites": [["Hf", "4i", 0, 0.1165, 0], ["Zn", "4j", 0, 0.2999, 0.5], ["Ga", "2c", 0.5, 0, 0.5]], "relaxed_in": "r²SCAN", "starting_structure": "a calculated one from the Alexandria database"}, "values": {"plasma_frequency_eV": 3.56, "rms_fermi_velocity_1e5_m_per_s": 4.59, "resistivity_times_mean_free_path_1e-16_ohm_m2": 18.9, "lowest_plasma_frequency_eV": 3.26, "highest_plasma_frequency_eV": 4.05, "resistivity_times_mean_free_path_along_best_axis_1e-16_ohm_m2": 14.4, "resistivity_times_mean_free_path_along_worst_axis_1e-16_ohm_m2": 22.6}, "ground_state": {"method": "r²SCAN", "program": "dft", "energy_above_hull_meV_per_atom": 71, "magnetic_order": "none"}, "notes_on_the_results": {"notes": ["The plasma frequency is 4.05 eV along c, 3.32 along a and 3.26 along b, with a root mean square of 3.56. On their own k-mesh, these sums have 0.39 states per eV and atom at the Fermi level.", "The resistivity times λ is 14.4 × 10⁻¹⁶ Ω m² along c, 22.1 along a and 22.6 along b, with a harmonic mean of 18.9."]}, "run_times": {"this_property": ["r²SCAN single point with band energies, 4 runs (5 atoms, 576 k-points): from 17 s (bands at 156 k-points) to 27 s (bands at 399 k-points) on 4 vCPUs (AMD EPYC), summing to 93 s.", "r²SCAN single point with band energies (5 atoms, 576 k-points, bands at 946 k-points): 11 s on 16 vCPUs (AMD EPYC).", "BoltzTraP2, band interpolation and Boltzmann transport, 3 runs (5 atoms, 4 bands): from 7 s (156 irreducible k-points) to 8 s (946 irreducible k-points) on 4 vCPUs (AMD EPYC), summing to 22 s.", "Together these used 11 vCPU-minutes."]}}